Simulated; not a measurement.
{"formula": "OF2", "space_group": "Pnma", "property": "effective masses", "method": {"name": "r²SCAN+rVV10 without spin–orbit coupling or phonons, as the bare bands' conductivity masses, averaged over each edge's carriers at 300 K", "program": "The DFT code and BoltzTraP2 26.3.1"}, "notes": ["A carrier's mass is the harmonic mean over directions.", "The distance to the next band is the least at one k-point, among the states within 0.1 eV of the edge.", "Coordinates of k are in the reciprocal axes of the conventional cell.", "The remaining notes are on the crystal's structure and ground state.", "In a crystal of molecules, the gap in r²SCAN+rVV10 was typically 35 to 45% narrower than by G₀W₀ in our tests."], "caution": "Some of these results are doubtful; see the notes after them.", "values": {"electron_mass_mₑ": 2.3, "electron_masses_by_direction_mₑ": {"along a": 1.6, "along c": 2.4, "along b": 4.2}, "electron_density_of_states_mass_mₑ": 3.9, "effective_density_of_conduction_states_at_300_K_per_cm3": 1.9e+20, "conduction_bottom_at": "zone-boundary point k = (0, 0, 0.5)", "distance_to_the_next_conduction_band_eV": 0.0, "hole_mass_mₑ": 5.8, "hole_masses_by_direction_mₑ": {"along b": 2.6, "along a": 13, "along c": 16}, "hole_density_of_states_mass_mₑ": 6.9, "effective_density_of_valence_states_at_300_K_per_cm3": 4.5e+20, "valence_top_at": "Γ", "distance_to_the_next_valence_band_eV": 0.0}, "structure": {"cell": {"a": 9.57, "b": 3.085, "c": 5.317}, "sites": [["O", "4c", 0.1208, 0.25, 0.0799], ["F", "4c", 0.047, 0.25, 0.3081], ["F", "4c", 0.2612, 0.25, 0.1549]], "relaxed_in": "r²SCAN+rVV10", "starting_structure": "a calculated one from the Materials Project"}, "ground_state": {"method": "r²SCAN+rVV10", "program": "dft", "energy_above_hull_meV_per_atom": 82, "magnetic_order": "none"}, "notes_on_the_results": {"notes": ["Two bands meet at the conduction bottom, to within 5 meV."], "on_the_method": {"known_error": "We have no test on crystals of molecules or on bands as narrow as its holes', whose masses depend strongly on the functional, and whose real carriers often hop as small polarons."}}, "run_times": {"this_property": ["r²SCAN+rVV10 single point with band energies, 5 runs (12 atoms, 60 k-points): from 4 s (bands at 149 k-points) to 10 s (bands at 320 k-points) on 16 vCPUs (AMD EPYC), summing to 33 s.", "BoltzTraP2, band interpolation and Boltzmann transport (12 atoms, 8 bands, 402 irreducible k-points): 9 s on 4 vCPUs (AMD EPYC).", "Together these used 9.4 vCPU-minutes."]}}